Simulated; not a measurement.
{"material": "amorphous Si₇₁B₂₀Al₉ oxynitride with 20% N", "nominal_atomic_percent": {"Al": 3.35, "B": 7.45, "N": 12.55, "O": 50.22, "Si": 26.43}, "how_its_cells_were_made": "The learned potential PET-MAD-S 1.6 cooled 6 melts of about 101 atoms (starting temperature 3800 to 4500 K) at 110 to 120 K/ps, with its pressure corrected to DFT's, to 45% of their starting temperature, and then to 300 K in a few ps. VASP, in r²SCAN+rVV10 without spin, then relaxed each glass's atoms and volume at 0 K. Springs kept the hot anions from pairing. So fast a quench leaves more disorder than a real glass has, and the composition may really crystallise or unmix.", "caution": "Some of these results are doubtful; see the notes after them.", "cell": "Number 6 of 6. One cell's values scatter about the glass's.", "atoms_in_the_cell": {"Al": 4, "B": 8, "N": 12, "O": 52, "Si": 26}, "structure": {"method": "A learned potential's quench, last relaxed in r²SCAN+rVV10 by our DFT code.", "cubic_cell_side_angstrom": 11.131, "positions_angstrom": {"Al": [[9.94, 0.56, 8.97], [8.68, 6.79, 6.11], [8.18, 8.66, 2.32], [4.28, 1.17, 2.44]], "B": [[2.76, 9.77, 6.43], [7.85, 6.04, 10.85], [4.59, 5.22, 4.87], [10.64, 5.12, 5.54], [3.87, 9.08, 7.79], [10.16, 9.09, 6.71], [2.72, 2.75, 9.45], [6.68, 4.12, 3.98]], "N": [[9.09, 7.35, 3.06], [8.2, 1.71, 2.94], [7.74, 4.52, 3.05], [9.99, 10.02, 5.46], [10.81, 3.86, 5.71], [3.83, 8.82, 6.33], [10.37, 6.42, 5.3], [1.78, 3.4, 8.84], [8.69, 6.64, 9.77], [7.36, 0.18, 5.14], [2.68, 9.92, 7.87], [0.6, 0.18, 3.57]], "O": [[0.23, 8.51, 3.68], [1.25, 4.24, 1.16], [3.71, 8.21, 3.53], [8.56, 8.62, 0.52], [10.8, 3.14, 10.51], [4.84, 8.78, 8.7], [2.66, 1.74, 4.91], [1.42, 9.06, 9.97], [9.14, 1.71, 5.64], [8.08, 4.12, 9.44], [1.61, 3.74, 3.67], [8.78, 1.54, 9.84], [7.11, 10.11, 2.76], [9.45, 10.19, 2.76], [5.9, 8.93, 4.71], [8.4, 5.54, 7.25], [2.26, 8.1, 1.24], [0.12, 5.89, 2.85], [5.07, 0.25, 3.72], [4.02, 2.79, 3.0], [0.12, 9.18, 7.53], [5.26, 1.36, 1.02], [5.57, 8.63, 0.17], [6.25, 2.18, 9.84], [10.42, 2.44, 8.0], [4.56, 6.5, 5.33], [10.56, 4.95, 8.7], [0.65, 10.12, 1.15], [0.66, 1.6, 1.22], [8.92, 0.04, 7.6], [2.1, 10.37, 5.44], [6.82, 3.03, 4.83], [3.66, 4.28, 5.2], [4.41, 6.68, 1.39], [0.45, 1.22, 6.08], [0.55, 0.28, 8.87], [8.71, 6.01, 0.83], [7.13, 9.82, 9.7], [7.47, 6.51, 4.86], [7.74, 3.11, 0.64], [6.5, 6.1, 11.01], [6.79, 7.34, 2.24], [10.03, 3.42, 1.89], [9.11, 8.28, 6.89], [9.76, 10.17, 9.95], [2.83, 0.32, 2.0], [11.0, 7.64, 0.35], [2.62, 5.94, 2.86], [4.84, 10.98, 10.08], [5.6, 4.91, 3.99], [8.11, 0.02, 0.71], [3.67, 2.16, 10.09]], "Si": [[9.5, 7.25, 0.02], [1.39, 4.94, 2.62], [6.21, 10.41, 4.19], [1.48, 0.66, 4.98], [1.14, 9.95, 8.61], [8.96, 5.31, 8.71], [0.14, 3.52, 9.0], [1.07, 8.78, 0.37], [0.14, 3.08, 0.9], [10.59, 7.06, 3.73], [10.7, 9.99, 3.92], [8.39, 10.04, 10.67], [8.83, 11.1, 6.06], [5.81, 7.18, 0.87], [8.27, 0.16, 2.28], [8.44, 3.28, 2.06], [7.76, 2.69, 10.18], [1.25, 0.28, 1.96], [3.21, 7.31, 2.27], [10.57, 2.42, 6.36], [5.55, 9.55, 9.94], [5.05, 1.39, 10.59], [3.03, 3.15, 4.19], [7.78, 1.77, 4.61], [4.5, 8.07, 4.97], [7.79, 6.27, 3.3]]}}, "density": {"method": "The volume that VASP's r²SCAN+rVV10 gave after the learned potential's quench.", "known_error": "It was 4% from the measured density (root mean square) in 45 oxide glasses and dense films.", "g_per_cm3": 2.32}, "thermal_conductivity": {"method": "Calculated by the harmonic theory of Allen and Feldman, in r²SCAN+rVV10 without spin, by our plane-wave PAW DFT code. That relaxed the cell's atoms again at its volume, to 0.003 eV/Å, and found its force constants by perturbation theory, at 500 eV and Γ. They were interpolated to 4×4×4 wavevectors, with the long-ranged forces of the Born charges. A mode's diffusivity sums its couplings to the others by the heat flux, and we gave that sum's delta function a Gaussian's standard deviation of 1.6 meV, which is four spacings of the lower half of the modes. The modes have Bose–Einstein statistics, and the structure is frozen at every temperature. Anharmonicity, the long free paths of sound waves, any electrons' heat and a film's interfaces are left out.", "known_error": "It usually reads low, and it failed its check on films. For about 55 bulk oxide glasses at room temperature, it gave a median 0.8 of the measured value, and 0.65 to 1.1 for eight in ten. About a quarter of those were measured as diffusivities, which we multiplied by our own heat capacities. For 19 oxide and nitride films the median was 0.8 too, but that range was 0.5 to 1.6, and it predicted the changes between one laboratory's films no better than assuming none. In–Zn and In–Ga–Zn oxides read 0.45 to 0.75, and no oxide of Hf or Zr could be checked. Other temperatures are nearly unchecked, and the cold values can be much lower still, as Si₃N₄'s was at 100 K.", "at_300_k_w_per_m_k": 0.934, "along_x_y_and_z_at_300_k_w_per_m_k": [0.894, 0.987, 0.922], "by_temperature_w_per_m_k": {"100 K": 0.42, "150 K": 0.614, "200 K": 0.754, "250 K": 0.857, "300 K": 0.934, "400 K": 1.04, "500 K": 1.11, "600 K": 1.15}}, "dielectric_response": {"method": "Perturbation theory in r²SCAN+rVV10 by our DFT code, on a shifted 2×2×2 mesh, with the ions' part from the harmonic modes at Γ. One soft mode can dominate that part in a cell.", "known_error": "These weren't themselves checked against measurements. In 356 oxide cells both constants were a median 2% above those of a method in VASP, whose static constant erred by about 25% against measured oxides. That one was 1.6 to 1.8 times too high for five of nine films with much La or Zr, and only 0.4 to 0.6 of the four highest measured constants, those of Nb₂O₅, SrTa₂O₆, LaLuO₃ and a bismuth borate.", "electronic_dielectric_constant": 2.45, "static_dielectric_constant": 4.75, "mean_born_charges_e": {"Al": 2.75, "B": 2.04, "N": -1.95, "O": -1.71, "Si": 3.26}}, "notes_on_the_results": {"caution": ["In this cell, as last relaxed in r²SCAN+rVV10 by our DFT code, boron has only two neighbours within 2 Å at 2 of 8 sites. The learned potential's fast quench often leaves such atoms, which a real glass needn't have. In r²SCAN+rVV10, cells with them typically have a harmonic mode at 1,800 to 2,100 cm⁻¹, which cells without them lack."]}, "run_times": ["r²SCAN+rVV10 relaxation, perturbation theory with a field and Allen–Feldman sums in our DFT code (102 atoms): 412 s on 16 vCPUs (AMD EPYC)."]}